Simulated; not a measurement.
{"formula": "CeAl2Ge2", "space_group": "P-3m1", "property": "magnetic ground state among collinear orders", "method": {"name": "r²SCAN", "program": "dft", "known_error": "On compounds of Ce, Yb and the actinides in our tests, it told rightly whether a magnet has a net moment or is an antiferromagnet in 29 of 41, and gave moments to 30 of 43 that have no magnetic order."}, "notes": ["The moments are spins alone, and a site's is that within a sphere whose radius is about 0.4 of its atom's shortest bond.", "r²SCAN leaves the 4f electron of trivalent Ce at the Fermi level, which can make an insulator a metal. A partly filled 4f shell has several states in r²SCAN, and a calculation can end in one that is up to 0.1 eV per atom above the lowest.", "r²SCAN can give a metal moments that are too large, or that the real one lacks, and can choose the wrong order.", "The moment on Ce is the spin alone, without the orbital moment, which opposes the spin and is usually larger."], "caution": "Some of these results are doubtful; see the notes after them.", "values": {"magnetic_order": "antiferromagnetic", "kind_of_order_is_decided_in_this_method": false, "net_moment_μB_per_formula_unit": 0.0, "site_moments_μB": {"Ce": [1.01, -1.01]}, "list_of_orders": [{"order": "the ground state's order (spins opposed in 2/3 of the Ce–Ce pairs at 4.25 Å, none at 6.99 Å and 2/3 at 7.36 Å)", "energy_meV_per_magnetic_atom": -76}, {"order": "spins opposed in 2/3 of the Ce–Ce pairs at 4.25 Å, all at 6.99 Å and 2/3 at 7.36 Å", "energy_meV_per_magnetic_atom": -75}, {"order": "spins opposed in 2/3 of the Ce–Ce pairs at 4.25 Å, all at 6.99 Å and 1/3 at 7.36 Å", "energy_meV_per_magnetic_atom": -68}, {"order": "spins opposed in 2/3 of the Ce–Ce pairs at 4.25 Å, none at 6.99 Å and 1/3 at 7.36 Å", "energy_meV_per_magnetic_atom": -68}, {"order": "parallel spins", "energy_meV_per_magnetic_atom": 0}]}, "structure": {"cell": {"a": 4.268, "c": 6.977}, "sites": [["Ce", "1a", 0, 0, 0], ["Al", "2d", "1/3", "2/3", 0.3632], ["Ge", "2d", "1/3", "2/3", 0.7312]], "relaxed_in": "r²SCAN", "starting_structure": "a calculated one from the Materials Project"}, "ground_state": {"method": "r²SCAN", "program": "dft", "energy_above_hull_meV_per_atom": 0}, "notes_on_the_results": {"notes": ["By their coarse meshes of k-points, the list's energies can be several meV off.", "The magnetic order is undecided, since the states that were compared may fill their orbitals differently. The values are for the one that ends lowest. Spins are opposed in 2/3 of the Ce–Ce pairs at 4.27 Å. The spins form alternating (100) layers, 3.7 Å apart.", "This is the lowest state found from seven collinear starts. The list's distances and energies, per Ce, are from rougher runs with fewer k-points, on the structure relaxed from parallel spins. With the two compared states relaxed and with the full k-points, this state lies 71 meV per Ce below parallel spins. The list leaves out further states, from −1.7 up.", "In our runs on such 4f spins, the parallel order and the best opposed one mostly lie within a few meV, so a difference this large probably comes from another filling of the 4f orbitals. So the order is in doubt.", "In its magnetic order, a distortion strains the crystal by up to 0.4%, which is averaged out in the structure that is given."]}}